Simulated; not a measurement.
{"formula": "Sc3Zr4Al", "space_group": "Immm", "property": "orbital make-up of the electronic states", "method": {"name": "r²SCAN, with Löwdin's projections of the states", "program": "our DFT code", "known_error": "In our tests on 61 crystals, our DFT code and VASP agreed within 0.05 eV on a centre and 1 point on a share nine times in ten, but another choice of orbitals often changes a share by 10 to 60% of itself, and typically moves a centre by 0.1 eV, or by 0.3 for an early metal's d and 0.7 for a metal's p."}, "notes": ["Our DFT code projects the states on free atoms' orbitals, made orthogonal by Löwdin's method, and our own script averages over energy, so counts and shares are approximate.", "A shell's centre is the mean energy of the middle 80% of its filled states, over all its element's atoms, and its marks are the means around their 10% and 90% points. Its count includes its share of the bonds, so a formally empty shell has one too.", "Energies are from the Fermi level, and states are counted down to −17 eV. A shell may have gaps between its marks, so its centre is a mean and needn't be a level. Weight in a distant band can pull a mark far out, and the centre too.", "Densities of states are of both spins, and are converged to about 5%, except beside narrow peaks and in dips. Those at the Fermi level are averaged over about 0.1 eV, so beside a steep edge they take in its tail.", "The rest of the states lies in shells that aren't named, such as most elements' outer s, or in no orbital, as between the atoms. Most metals' empty p shells aren't projected on, so their neighbours' counts and shares take in part of that weight.", "The d shell of Sc is wide enough to take in part of the neighbours' states, so its weight in the filled states and at the Fermi level can be too high."], "structure": {"cell": {"a": 3.388, "b": 5.007, "c": 21.564}, "sites": [["Sc", "2a", 0, 0, 0], ["Sc", "4j", 0.5, 0, 0.138], ["Zr", "4i", 0, 0, 0.2668], ["Zr", "4j", 0.5, 0, 0.394], ["Al", "2c", 0.5, 0.5, 0]], "relaxed_in": "r²SCAN", "starting_structure": "a calculated one from the Alexandria database"}, "values": {"filled_shells": {"Sc 3d": {"electrons_per_atom": 1.8, "centre_eV": -1.14, "lower_mark_eV": -2.6, "upper_mark_eV": -0.2}, "Zr 4d": {"electrons_per_atom": 3.2, "centre_eV": -1.3, "lower_mark_eV": -2.6, "upper_mark_eV": -0.3}, "Al 3p": {"electrons_per_atom": 2.5, "centre_eV": -2.26, "lower_mark_eV": -4.3, "upper_mark_eV": -0.6}}, "states_at_the_fermi_level_per_eV_per_atom": 0.8, "mean_states_per_eV_per_atom_in_ranges_from_the_fermi_level": {"−1.5 to 0 eV": 1.13, "−0.3 to 0 eV": 1.03, "0 to 0.3 eV": 0.73, "0 to 1.5 eV": 1.32}, "shares_at_the_fermi_level_percent": {"Zr 4d": 54, "Sc 3d": 30, "Al 3p": 5, "the rest": 12}, "states_at_the_fermi_level_per_eV_per_atom_of_its_element": {"Sc 3d": 0.63, "Zr 4d": 0.85, "Al 3p": 0.32}}, "ground_state": {"method": "r²SCAN", "program": "our DFT code", "energy_above_hull_meV_per_atom": 67, "magnetic_order": "none"}, "notes_on_the_results": {"notes": ["Within 1.5 eV of the Fermi level the density of states, per eV and atom and averaged over about 0.1 eV, is highest (1.94) at +1.30 eV. Within 1.5 eV of the Fermi level it is lowest (0.75) at +0.15 eV."]}, "run_times": {"this_property": ["Our DFT code, r²SCAN single point with density of states (8 atoms, 11×11×11 k-mesh, 20×20×20 k-mesh for the density of states): 62 s on 16 vCPUs (AMD EPYC)."]}}